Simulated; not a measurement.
{"fragment": "CH3CH(CH2)NCHCNC(CH3)CH3", "formula": "C8H13N2", "face": "CoSi₂(110)", "about": "Part of a network of reactions for the thermal atomic layer deposition of CoSi2 on itself. The slab was cut from the crystal at rev-vdW-DF2's lattice (a = 5.349 Å), and is 7.6 Å thick, with its lowest 60% of atoms held and Co and Si outermost. In rev-vdW-DF2 its surface energy is 16% above that of the lowest face that was tried, (111), at chemical potentials midway between those of the film's equilibria with its two neighbouring solids. In rev-vdW-DF2's tests of this slab with Cl, CO and an adatom, a finer k-mesh than the energies' moved an energy of adsorption by up to 0.03 eV (1.8%), a wider cell (where the site was the same) by 0.02 eV (1.3%), and more held layers by 0.03 eV (1.8%), where the percentages are of those energies' mean size.", "method": "Plane-wave PAW DFT. rev-vdW-DF2 made the structures and vibrations, from starts that learned potentials proposed, and r²SCAN+rVV10, optB88-vdW and RPBE are single points on those structures. optB88-vdW is close kin to rev-vdW-DF2, so their agreement shows little, and RPBE has no dispersion, so it binds large fragments too weakly. A star marks what is adsorbed. Each fragment is alone in its cell on a clean face, where a film that grows is crowded and rough. Energies are electronic, with no zero-point energy unless they say so. The slab is Co40Si80, with its lowest 72 atoms held, in a cell of 1.62 nm² by 25 Å, with a dipole correction. Its k-mesh is 2×2 shifted for structures and 2×2 shifted for energies, which are extrapolated from a Gaussian smearing of 0.2 eV. Each energy had a search for lower electronic states. rev-vdW-DF2's also tested for a magnet, and the other methods have spin only where it found one. Free molecules and solids were relaxed in rev-vdW-DF2 too, in cells and meshes of their own, and each method has one cutoff for them and the slab. Atoms count as bonded within 1.22 times the sum of their covalent radii plus 0.1 Å, and hollows of different stacking aren't told apart. Wavenumbers are with the slab held still, so by the reduced mass the stretch of a bond to one of its atoms is too low, by up to about half where that atom is much the lighter.", "search": "The learned potential PET-MAD relaxed 112 starts, which were made by docking it at random sites. It then tried 96 changes to the lowest. Another learned potential relaxed 144 more starts. DFT relaxed 4 of the proposed structures.", "known_errors": ["Against 9 binding energies of H, O and small molecules on Ru, Rh and Ir, derived from measurements, the mean absolute error was 0.33 eV (29% of the mean size) in rev-vdW-DF2, 0.49 (43%) in r²SCAN+rVV10, 0.33 (29%) in optB88-vdW and 0.29 (25%) in RPBE. In rev-vdW-DF2, all of them were too strong. RPBE's error is mostly that of NH₃ and two alkanes, which it binds too weakly or not at all. In rev-vdW-DF2, 7 differences between them of over 0.2 eV (0.61 on average) were 25% off, and 100% had the right sign. So rev-vdW-DF2 missed our pass mark (0.2 eV and 25%, with differences under 50% off and 85% right in sign). Trends between faces are barely tested. No measured case had a halogen, a precursor or a large ligand, or was on Mo or a compound.", "A random 75 early fragments were searched again, about three times as hard and from another seed. In rev-vdW-DF2 that found a state over 0.1 eV lower (3% of a mean formation energy) in 6 of them, by at most 0.8 eV. The larger ones among them had had about 50 to 65 starts on PET-MAD, where later ones have 112."], "first_starts_that_became_something_else_on_PET-MAD": {"cyclo[CH(CH3)CH2N(CHCNC(CH3)2)]*": 6, "cyclo[C(NC(CH3)2)CH2CH(CH3)NCH]*": 5, "cyclo[CCHNCH(CH3)CH2N(C(CH3)2)]*": 2, "CH3C(CH2)NCHCNC(CH3)CH3* + H*": 2, "others": 1}, "formation_energy_eV": {"reaction": "8 CH4(g) + 2 NH3(g) → CH3CH(CH2)NCHCNC(CH3)CH3* + 12.5 H2(g)", "rev-vdW-DF2": 6.8, "r²SCAN+rVV10": 7.56, "optB88-vdW": 6.65, "RPBE": 10.1, "range": "3.45 eV, 44% of their mean size (0.91 eV without RPBE)", "signs": "agree"}, "in_rev-vdW-DF2": {"bonded": "C to 1 Si (×2); N to 1 Co and 1 Si; N to 1 Co", "bonds_to_the_slab_Å": {"C1–Si(s)": [1.94], "N10–Si(s)": [1.83], "N10–Co(s)": [2.1], "C13–Si(s)": [1.91], "N14–Co(s)": [1.96]}, "own_bonds_Å": {"C1–C4": 1.55, "C4–C6": 1.53, "C4–N10": 1.52, "N10–C11": 1.41, "C11–C13": 1.36, "C13–N14": 1.42, "N14–C15": 1.29, "C15–C16": 1.5, "C15–C20": 1.49}, "bader_charge_e": -1.92, "bader_charges_e": {"C1": -0.62, "C4": 0.3, "C6": 0.01, "N10": -1.35, "C11": 0.32, "C13": -0.31, "N14": -1.19, "C15": 0.63, "C16": 0.01, "C20": 0.01}, "work_function_eV": {"clean": 5.1, "with_it": 3.93}, "d_band_centre_of_the_bonded_atoms_when_clean_eV": -1.15, "largest_move_of_a_slab_atom_Å": 0.27, "poses_and_their_eV_above_it_on_the_structures_mesh": [["C to 1 Si (×2); N to 1 Co and 1 Si; N to 1 Co", 0.0], ["C to 1 Si (×2); N to 1 Co and 1 Si; N to 1 Co", 0.09], ["C to 1 Co and 1 Si; H to 1 Co; N to 1 Co and 1 Si; C to 1 Si; N to 1 Co", 0.13], ["C to 1 Co and 1 Si (×2); H to 1 Co; N to 1 Si (×2); C to 1 Si", 0.22]], "structure_Å": "C1 0.00 0.00 1.87; H2 0.03 -0.96 2.41; H3 0.98 0.48 1.99; C4 -1.13 0.88 2.46; H5 -0.68 1.57 3.20; C6 -2.21 0.05 3.14; H7 -1.80 -0.46 4.02; H8 -2.60 -0.72 2.44; H9 -3.05 0.68 3.46; N10 -1.74 1.80 1.41; C11 -2.46 2.88 1.98; H12 -1.93 3.43 2.77; C13 -3.69 3.28 1.55; N14 -4.28 4.50 1.97; C15 -4.70 4.76 3.17; C16 -4.60 3.77 4.30; H17 -3.81 4.06 5.00; H18 -5.54 3.77 4.87; H19 -4.40 2.76 3.94; C20 -5.36 6.06 3.45; H21 -5.24 6.77 2.62; H22 -6.44 5.90 3.61; H23 -4.96 6.50 4.38; Si(s) -0.31 -0.31 -0.02; Co(s) -0.25 2.23 -0.01; Si(s) -2.35 1.03 -0.13; Si(s) -4.62 2.69 -0.01; Co(s) -4.48 5.18 0.15"}, "run_times": ["a search for a fragment's poses with the learned potential PET-MAD (143 atoms): 1,775 s on 16 vCPUs (AMD EPYC).", "relaxations with a learned potential, and not DFT (143 atoms): 32 s on one shared H100.", "rev-vdW-DF2 relaxation of a slab, 5 runs (120 to 143 atoms): 55 to 521 s each on 16 vCPUs (AMD EPYC).", "rev-vdW-DF2 single point on a slab, with a search for lower electronic states, 3 runs (120 to 143 atoms): 35 to 497 s each on 16 vCPUs (AMD EPYC).", "r²SCAN+rVV10 single point on a slab, with a search for lower electronic states, 2 runs (120 to 143 atoms): 228 to 339 s each on 16 vCPUs (AMD EPYC, Intel Xeon).", "optB88-vdW single point on a slab, with a search for lower electronic states, 2 runs (120 to 143 atoms): 44 to 61 s each on 16 vCPUs (AMD EPYC).", "RPBE single point on a slab, with a search for lower electronic states, 2 runs (120 to 143 atoms): 69 to 92 s each on 16 vCPUs (Intel Xeon).", "rev-vdW-DF2 force constants of an adsorbate by finite differences in the DFT code, 4 runs (143 atoms): 777 to 2,098 s each on 16 vCPUs (AMD EPYC, Intel Xeon)."]}